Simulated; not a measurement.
{"formula": "CoFeAlO4", "space_group": "P4_1", "property": "Bader charges", "method": {"name": "r²SCAN+U (U = 2.3 eV on Co and 2.5 eV on Fe), with Bader's analysis of the density", "program": "our DFT code", "known_error": "In our tests on over 100 crystals, our DFT code's and VASP's mean charges of an element differed by 0.01 e in the median, and by about 0.3 e at most, in perchlorates, where our DFT code's match a calculation with all the electrons."}, "notes": ["A Bader charge is not an oxidation state: in a salt it's usually smaller, and in an alloy it also counts how the atoms share the space.", "Our own script averages the atoms' charges, and gives any maximum of the density on a bond between two like atoms of a non-metal or metalloid to those atoms.", "The remaining notes are on the crystal's structure and ground state.", "In our tests on oxides, the gap in r²SCAN with a U missed measured ones by 0.5 eV on average, and was about as often too wide as too narrow.", "r²SCAN+U can choose the wrong magnetic order, or give one to a crystal that really has none.", "With a U, an order of the d orbitals can distort a crystal far more than it really does."], "values": {"mean_charges_e": {"Co": 1.39, "Fe": 1.93, "Al": 2.56, "O": -1.47}, "mean_basin_volumes_Å3": {"Co": 8.6, "Fe": 7.3, "Al": 3.7, "O": 12.7}}, "structure": {"cell": {"a": 5.853, "c": 8.244}, "sites": [["Co", "4a", 0.001, 0.2431, 0], ["Fe", "4a", 0.2402, 0.4994, 0.7524], ["Al", "4a", 0.2539, 0.2556, 0.3764], ["O", "4a", 0.0003, 0.2569, 0.2553], ["O", "4a", 0.003, 0.74, 0.2476], ["O", "4a", 0.256, 0.5048, 0.5054], ["O", "4a", 0.2601, 0.498, 0.9967]], "relaxed_in": "r²SCAN+U (U = 2.3 eV on Co and 2.5 eV on Fe)", "starting_structure": "a calculated one from the Open Quantum Materials Database"}, "ground_state": {"method": "r²SCAN+U", "program": "our DFT code", "energy_above_hull_meV_per_atom": 67, "magnetic_order": "ferromagnetic"}, "notes_on_the_results": {"notes": ["The remaining notes are on the crystal's structure and ground state.", "The crystal's structure is within 0.1 Å of space group P4_122.", "The crystal's relaxation began in space group P4_122 with 28 atoms in the primitive cell, and didn't keep that symmetry."]}, "run_times": {"this_property": ["Our DFT code, r²SCAN+U single point with Bader charges (28 atoms, 150 k-points, spin-polarised): 80 s on 16 vCPUs (Intel Xeon)."]}}